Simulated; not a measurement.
{"formula": "ScCu3Si2", "space_group": "Immm", "property": "optical response and colour of a metal", "method": {"name": "r²SCAN", "program": "dft", "known_error": "In our tests on 21 metals, its reflectance near 633 nm missed the measured one by 4 percentage points in the median, but by 19 to 28 in copper, TiN and AuAl₂, and in an earlier test by 38 in VN."}, "notes": ["The spectrum is that of independent particles, without local fields or spin–orbit coupling. The free electrons' damping isn't calculated, but taken as 0.1 eV. The transitions between bands are smeared by 0.1 eV, and their lifetimes, which would smooth peaks and dips, are left out.", "A reflectance is a flat surface's at normal incidence, and the colour is that of its mirror reflection in daylight. They and ε are means over polarisations. The film is free-standing and has that mean ε, and the sunlight is AM1.5G. The sphere is far smaller than the wavelength, and a value for a range is a mean over photon energy.", "r²SCAN puts the filled d bands of Cu too high, so any transitions from them begin too low, in a true metal by some tenths of an eV.", "The lowest plasmon is taken as the first energy at which ε₁ rises through zero with an ε₂ under 2, or under 5 if that zero is sharp. The strongest peak of energy loss can lie far higher. Over 8 eV ε₁ often grazes zero, so the plasmon can be many eV wide, and another zero could have counted. Its energy hasn't been tested against measurement."], "values": {"unscreened_plasma_energy_of_free_electrons_eV": 3.58, "least_unscreened_plasma_energy_over_polarisations_eV": 2.73, "polarisation_of_plasmon_and_onset": "along a", "lowest_plasmon_eV": 16.25, "interband_onset_eV": null, "reflectance_percent": {"450 nm": 55, "550 nm": 51, "633 nm": 54, "650 nm": 54}, "permittivity_at_633_nm": {"ε1": 4.8, "ε2": 25}, "interband_ε2": {"0.5 eV": 42, "0.75 eV": 30, "1 eV": 26, "1.25 eV": 20, "1.5 eV": 20, "2 eV": 24, "3 eV": 16, "5 eV": 9.2}, "colour_CIELAB": {"L*": 77, "a*": 2, "b*": -2, "C*": 3}, "sunlight_absorbed_by_an_opaque_piece_percent": 46, "daylight_through_a_10_nm_film_percent": 21, "width_of_hyperbolic_range_eV": 0.0, "absorption_of_a_small_sphere_in_water_um2_per_um3": {"400 to 700 nm": 12, "700 to 1350 nm": 5.5}, "mean_interband_ε2_from_800_to_2500_nm": 26}, "structure": {"cell": {"a": 3.954, "b": 7.013, "c": 12.179}, "sites": [["Sc", "4i", 0, 0, 0.1338], ["Cu", "4g", 0, 0.3324, 0], ["Cu", "8l", 0, 0.2032, 0.3216], ["Si", "4h", 0, 0.3351, 0.5], ["Si", "4j", 0.5, 0, 0.3144]], "relaxed_in": "r²SCAN", "starting_structure": "a calculated one from the Alexandria database"}, "ground_state": {"method": "r²SCAN", "program": "dft", "energy_above_hull_meV_per_atom": 78, "magnetic_order": "none"}, "notes_on_the_results": {"notes": ["The free electrons' plasma energy is 3.58 eV (4.5 along a, 3.2 along b and 2.7 along c). The plasmon is given for light polarised along a, where the crystal conducts best. That polarisation's ε₁ first rises through zero at 1.12 eV, but with an ε₂ of 20 that is too damped to count as a plasmon. The lowest zero that is sharp, or has little loss, is the plasmon at 16.25 eV.", "Up to 8 eV, the mean ε₂ of the transitions between bands has a local peak of 25 at 1.9 eV. For light polarised along a, the ε₂ of the transitions between bands is already over 1 at 0.3 eV, the lowest energy that is looked at, so no onset is given. A clear window, in which it stays under 1 just above the plasmon, is looked for only where the plasmon lies under 5 eV.", "At 633 nm, depending on the polarisation, it reflects 53% along a, 55% along b and 54% along c, a contrast of 2 points.", "The absorption of a small sphere of it in water has no strong, clear peak between 0.5 and 5 eV, but rises to 53 μm² per μm³ by 5 eV. The sphere's plasmon needs ε₁ near −3.5 and a small ε₂.", "From 4.25 eV to 5.60 eV, ε₁ is negative for one polarisation and positive for another, and that is the widest of several such stretches. But to count as hyperbolic it has to be larger in size than ε₂ in both, and no such range is 0.05 eV wide. Within that stretch it comes nearest at 4.92 eV, where ε is −2.2 + 10i along a, 1.3 + 8.9i along b and −2.2 + 9.7i along c."]}, "run_times": {"this_property": ["r²SCAN single point with independent-particle optics (12 atoms, 432 k-points, 140 bands, k·p interpolation between the k-points): 2.1 min on 4 vCPUs (AMD EPYC)."]}}